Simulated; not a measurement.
{"formula": "AgPd(IO3)3", "space_group": "P-1", "property": "relaxed structure and ground state", "method": {"name": "PBE0", "program": "dft", "in_general": "The crystal is relaxed with density functional theory in a plane-wave PAW code, using PBE0, a hybrid functional with a quarter of exact exchange, with spin. DFT starts from a learned potential's guess (PET-MAD or PET-OMat) where that lies near the starting structure, and from the starting structure too where the guess goes far. A few collinear magnetic orders are tried wherever a moment survives, and the relaxation keeps the starting symmetry unless such an order lowers it. All this is at 0 K, for perfectly ordered crystals, without zero-point energy, spin–orbit coupling, a Hubbard U or long-range dispersion forces. Here r²SCAN relaxes each crystal first and searches its magnetic orders. PBE0 then relaxes it again on a coarser k-mesh, and its energy is corrected to the usual mesh by the change that r²SCAN shows between the two. In HSE06, where we tested it, that leaves an error of about 2 meV per atom in an insulator, and up to 20 in a metal. Where both functionals give a crystal no moments and a gap of over 0.15 eV, and r²SCAN shows that the coarser mesh displaces its structure, that is corrected in the same way.", "caveats": ["Here k is in the reciprocal axes of the conventional cell. PBE0 is meant for wide gaps. In our tests, those that it put under 5 eV were 0.5 eV too wide on average, though ZnO's and AgCl's were a little too narrow."]}, "values": {"volume_Å3_per_atom": 16.7, "density_g_per_cm3": 5.25, "formation_energy_eV_per_atom": -0.219, "band_gap_eV": 4.27, "least_direct_gap_eV": 4.27, "magnetic_order": "none"}, "structure": {"cell": {"a": 7.577, "b": 8.346, "c": 8.422, "alpha": 63.82, "beta": 78.13, "gamma": 83.54}, "sites": [["Ag", "2i", 0.342, 0.1412, 0.164], ["Pd", "1a", 0, 0, 0], ["Pd", "1b", 0, 0, 0.5], ["I", "2i", 0.276, 0.6625, 0.7436], ["I", "2i", 0.2691, 0.211, 0.5972], ["I", "2i", 0.2999, 0.7157, 0.2123], ["O", "2i", 0.0739, 0.2122, 0.7679], ["O", "2i", 0.1373, 0.8697, 0.7015], ["O", "2i", 0.1367, 0.2188, 0.4337], ["O", "2i", 0.2429, 0.5832, -0.0198], ["O", "2i", 0.2622, 0.9327, 0.0217], ["O", "2i", 0.3046, 0.4429, 0.5079], ["O", "2i", 0.3253, 0.818, 0.3557], ["O", "2i", 0.4655, 0.3178, 0.8634], ["O", "2i", 0.4925, 0.7664, 0.6732]], "relaxed_in": "PBE0", "starting_structure": "a measured one from the Crystallography Open Database", "before_relaxation": {"space_group": "P-1", "cell": {"a": 7.315, "b": 7.991, "c": 8.575, "alpha": 63.75, "beta": 76.59, "gamma": 82.27}, "sites": [["Ag", "2i", 0.3167, 0.1786, 0.1575], ["Pd", "1a", 0, 0, 0], ["Pd", "1b", 0, 0, 0.5], ["I", "2i", 0.2465, 0.644, 0.768], ["I", "2i", 0.2798, 0.2091, 0.603], ["I", "2i", 0.3058, 0.7156, 0.2144], ["O", "2i", 0.0791, 0.2238, 0.7721], ["O", "2i", 0.0894, 0.8586, 0.731], ["O", "2i", 0.1405, 0.2263, 0.4422], ["O", "2i", 0.2136, 0.5601, 0.0035], ["O", "2i", 0.2738, 0.9311, 0.0134], ["O", "2i", 0.3214, 0.4513, 0.5092], ["O", "2i", 0.325, 0.8335, 0.3455], ["O", "2i", 0.4461, 0.3266, 0.8576], ["O", "2i", 0.4625, 0.7641, 0.6871]]}}, "measured": ["Measured at 173 K: a = 7.315 Å, b = 7.991 Å, c = 8.575 Å, α = 63.75°, β = 76.59° and γ = 82.27° (Sun et al., Inorganic Chemistry, 2010; COD 4316839). The relaxed volume is 7.0% larger. In the measured cell, the relaxed fractional coordinates put the farthest atom 0.38 Å from its measured place."], "notes_on_the_results": {"notes": ["Relaxed AgPd(IO₃)₃: space group P-1, 28 atoms in the primitive cell, 16.70 Å³ per atom, 5.25 g/cm³", "Neighbours: Ag has 5 O at 2.35 to 2.76 Å [1 more O at 3.21 Å]. Pd1 and Pd2 have 4 O at 2.00 to 2.03 Å [PdO₄ square]. I1, I2 and I3 have 3 O at 1.77 to 1.86 Å [IO₃ trigonal pyramid]. O1 and O2 have 1 I at 1.84 to 1.85 Å and 1 Pd at 2.00 Å (I–O–Pd 124 to 127°). O3 and O5 have 1 I at 1.84 to 1.86 Å, 1 Pd at 2.00 to 2.03 Å (I–O–Pd 115 to 117°) and 1 Ag at 2.68 to 2.76 Å. O4 and O6 have 1 I at 1.77 Å. O7, O8 and O9 have 1 I at 1.80 to 1.81 Å and 1 Ag at 2.35 to 2.46 Å (I–O–Ag 106 to 130°). The shortest Ag–Pd distance is 3.29 Å.", "The strongest bonds, judged by their lengths, form layers, and the shortest contact between those is I–O at 2.53 Å.", "Formation energy: −0.219 eV per atom, from fcc Ag (space group Fm-3m), fcc Pd (space group Fm-3m, ferromagnetic in the lowest state that our search found in PBE0, unlike the real metal), solid I₂ (space group Cmce) and O₂ molecules.", "Magnetism: no moments.", "r²SCAN had relaxed the crystal to 15.76 Å³ per atom.", "Band gap (PBE0): 4.27 eV, direct, at the zone-boundary point k = (0.5, 0, 0.5). On this structure r²SCAN's gap is 1.99 eV, and direct. Here k is in the reciprocal axes of the conventional cell. PBE0 is meant for wide gaps. In our tests, those that it put under 5 eV were 0.5 eV too wide on average, though ZnO's and AgCl's were a little too narrow."]}, "run_times": {"this_calculation": ["The learned potential PET-MAD, first guess at the structure, which DFT may not use (28 atoms): 18 s on 4 vCPUs (Intel Xeon).", "r²SCAN single point, 3 runs (28 atoms): from 12 s (3×3×3 k-mesh, spin-polarised) to 25 s (100 k-points) on 16 vCPUs (AMD EPYC), summing to 53 s.", "r²SCAN single point (28 atoms, 12 k-points): 11 s on 4 vCPUs (AMD EPYC).", "r²SCAN relaxation (28 atoms, 3×3×3 k-mesh, 12 steps): 23 s on 16 vCPUs (AMD EPYC).", "PBE0 relaxation (28 atoms, 12 k-points, 12 steps): 2.3 min on 16 vCPUs (AMD EPYC).", "r²SCAN single point with band energies, 2 runs (28 atoms, 3×3×3 k-mesh): 21 s (bands at 39 k-points) and 24 s (bands at 108 k-points) on 16 vCPUs.", "PBE0 single point with band energies (28 atoms, 3×3×3 k-mesh, bands at 2 k-points): 35 s on 32 vCPUs (AMD EPYC).", "Together these used 90 vCPU-minutes."]}}